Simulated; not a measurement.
{"formula": "Y4BiTe3", "space_group": "Cmmm", "property": "relaxed structure and formation energy", "method": {"name": "r²SCAN+rVV10", "program": "our DFT code"}, "notes": ["A learned potential took the relaxation's first steps, and DFT finished it. No distortion of lower symmetry was looked for, except any that an order of spins or orbitals brings, so the crystal may be unstable against one.", "The values with spin–orbit coupling rest on a further run, with no atom moved. All the others leave it out. In our tests on six compounds, our DFT code and VASP differed by 0.01 eV per atom on average in the coupling's effect on the formation energy.", "The hull is built from a list of measured and predicted phases of these elements, in the same method. Most of those were relaxed by a learned potential and then loosely by DFT, which in a few left the potential's cell as it was.", "In our tests the cohesive energies of 22 transition metals missed by 0.4 eV per atom on average, and a compound carries its elements' errors in proportion.", "Without spin–orbit coupling, which lowers free atoms of Tl, Pb, Bi and Po, the cohesive energy is too high.", "The states at the Fermi level are averaged over about 0.1 eV.", "A label such as Y1 counts that element's sites, in the structure's order.", "The formation energy is relative to hcp Y (ferromagnetic in r²SCAN+rVV10, unlike the real metal; the moments lower that metal by about 40 meV per Y atom), rhombohedral Bi and trigonal Te."], "values": {"formation_energy_eV_per_atom": -1.458, "energy_above_hull_meV_per_atom": 18, "cohesive_energy_eV_per_atom": 4.89, "band_gap_eV": 0.0, "states_at_fermi_level_per_eV_per_atom": 0.52, "unenhanced_sommerfeld_coefficient_mJ_per_K2_per_mol_of_atoms": 1.22, "density_g_per_cm3": 6.67, "volume_Å3_per_atom": 29.46, "magnetic_order": "none", "formation_energy_with_spin_orbit_eV_per_atom": -1.444, "band_gap_with_spin_orbit_eV": 0.0, "states_at_fermi_level_with_spin_orbit_per_eV_per_atom": 0.52, "dimensions_of_bonding": 3, "is_polar": false, "nearest_neighbours_Å": {"Y–Te": 3.08, "Y–Bi": 3.09}, "neighbours": {"Y1": "4 Te at 3.09 Å and 2 Bi at 3.09 Å [YTe₄, with angles of 90 and 180°]", "Y2": "5 Te (1 at 3.08 and 4 at 3.09 Å) and 1 Bi at 3.10 Å", "Bi": "6 Y (4 at 3.09 and 2 at 3.10 Å) [octahedron]", "Te1": "6 Y (2 at 3.08 and 4 at 3.09 Å)", "Te2": "6 Y at 3.09 Å"}, "lowest_mixture_of_other_formulas": [{"formula": "YTe", "space_group": "P6_3/mmc", "share_of_atoms": 0.667, "formation_energy_eV_per_atom": -1.578, "structure_is_by_analogy": true}, {"formula": "Y4Bi3Te", "space_group": "I4/mmm", "share_of_atoms": 0.333, "formation_energy_eV_per_atom": -1.272, "structure_is_from": "Alexandria"}], "energy_above_that_mixture_meV_per_atom": 18}, "structure": {"cell": {"a": 8.721, "b": 12.363, "c": 4.372}, "sites": [["Y", "4g", 0.25, 0, 0], ["Y", "4j", 0, 0.2495, 0.5], ["Bi", "2c", 0.5, 0, 0.5], ["Te", "2d", 0, 0, 0.5], ["Te", "4e", 0.25, 0.25, 0]], "relaxed_in": "r²SCAN+rVV10", "before_relaxation": {"source": "a calculated one from the Alexandria database", "space_group": "Cmmm", "cell": {"a": 8.818, "b": 12.425, "c": 4.383}, "sites": [["Y", "4g", 0.2485, 0, 0], ["Y", "4j", 0, 0.2488, 0.5], ["Bi", "2c", 0.5, 0, 0.5], ["Te", "2d", 0, 0, 0.5], ["Te", "4e", 0.25, 0.25, 0]]}}, "notes_on_the_results": {"notes": ["Through its 4 Te, Y1 shares edges with 5 Y, and corners with 10 Y (Y–Te–Y 90 to 180°). Through its 5 Te, Y2 shares edges with 8 Y, and corners with 9 Y (Y–Te–Y 90 to 180°). That count leaves out Bi.", "The YTe in the mixture lies 35 meV per atom below a measured form, which is in space group Fm-3m (COD 9008769).", "Another structure of this formula, one from Alexandria in space group I4/mmm, lies 1 meV per atom above the crystal, which counts as a tie, and has nearly the same volume.", "No lower state came from starting with parallel spins."], "on_the_method": {"known_error": "On compounds with a large volume per atom in our tests, it missed measured formation enthalpies by 0.06 eV per atom and volumes by 1.7% on average. Its competing phases and elements may have used any of our builds. Put on one zero, their energies agreed within 0.13 meV per atom in nine of ten, but about one magnetic run in fifty ended in another state."}}, "run_times": {"relaxation_and_ground_state": ["The learned potential PET-MAD, first guess at the structure, which DFT may not use (8 atoms): 10 s on 4 vCPUs (AMD EPYC).", "Our DFT code, r²SCAN+rVV10 single point, 4 runs (8 atoms): from 10 s (128 k-points, light settings) to 16 s (128 k-points, spin-polarised, light settings) on 4 vCPUs (AMD EPYC), summing to 54 s.", "Our DFT code, r²SCAN+rVV10 single point (8 atoms, 384 k-points): 9 s on 16 vCPUs (AMD EPYC).", "Our DFT code, r²SCAN+rVV10 relaxation, 2 runs (8 atoms): 9 s (144 k-points, 5 steps) and 14 s (384 k-points, 4 steps) on 16 vCPUs (AMD EPYC).", "Our DFT code, r²SCAN+rVV10 single point with band energies (8 atoms, 224 k-points, bands at 164 k-points): 10 s on 16 vCPUs (AMD EPYC).", "Our DFT code, r²SCAN+rVV10 single point with density of states (8 atoms, 105 k-points, 840-point k-mesh for the density of states): 8 s on 16 vCPUs (AMD EPYC).", "Our DFT code, r²SCAN+rVV10+SOC single point with density of states (8 atoms, 105 k-points, 840-point k-mesh for the density of states): 27 s on 16 vCPUs (AMD EPYC).", "Together these used 25 vCPU-minutes."]}}